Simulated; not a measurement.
{"formula": "La2PdGe3", "space_group": "Imm2", "property": "electric field gradients and quadrupole couplings", "method": {"name": "r²SCAN", "program": "our DFT code", "known_error": "In our tests on 74 crystals, 83 quadrupole couplings of various elements lay typically 10% from the measured ones, and within 25% four times in five, though small ones can be far off."}, "notes": ["The gradients are for atoms at rest. Vzz is the tensor's principal value of largest size. A coupling is the size of eQVzz/h, for the isotope's tabulated quadrupole moment Q (Stone, IAEA, INDC(NDS)-0833, 2021). A site's number counts its element's sites in the structure's order.", "The gradient at Pd is what is left of large parts that cancel. In our repeats of gradients over 0.3 × 10²¹ V/m² that passed our other checks, our DFT code's and VASP's sizes differed by over a quarter at 3 of 36 sites of Pd and 12 of 55 of Pt."], "caution": "Some of these results are doubtful; see the notes after them.", "structure": {"cell": {"a": 4.245, "b": 4.41, "c": 14.885}, "sites": [["La", "2a", 0, 0, 0], ["La", "2b", 0, 0.5, 0.2518], ["Pd", "2a", 0, 0, 0.5856], ["Ge", "2a", 0, 0, 0.4206], ["Ge", "2b", 0, 0.5, 0.6631], ["Ge", "2b", 0, 0.5, 0.8294]], "relaxed_in": "r²SCAN", "starting_structure": "a calculated one, made by putting other elements into a structure from the Materials Project or the Crystallography Open Database and relaxing it with the learned potential PET-OMat"}, "values": {"sites": {"La1": {"Vzz_1e21_V_per_m2": 4.86, "asymmetry": 0.93, "Vzz_axis": "along b", "isotope": "139La", "quadrupole_coupling_size_MHz": 24.2, "highest_NQR_line_MHz": 4.71}, "La2": {"Vzz_1e21_V_per_m2": -2.78, "asymmetry": 0.11, "Vzz_axis": "along a", "isotope": "139La", "quadrupole_coupling_size_MHz": 13.9, "highest_NQR_line_MHz": 2.97}, "Pd": {"Vzz_1e21_V_per_m2": 14.6, "asymmetry": 0.27, "isotope": "105Pd", "quadrupole_coupling_size_MHz": 234, "highest_NQR_line_MHz": 69.1}, "Ge1": {"Vzz_1e21_V_per_m2": 9.54, "asymmetry": 0.35, "isotope": "73Ge", "quadrupole_coupling_size_MHz": 45.2, "highest_NQR_line_MHz": 7.46}, "Ge2": {"Vzz_1e21_V_per_m2": 11.5, "asymmetry": 0.26, "isotope": "73Ge", "quadrupole_coupling_size_MHz": 54.3, "highest_NQR_line_MHz": 9.01}, "Ge3": {"Vzz_1e21_V_per_m2": -9.11, "asymmetry": 0.54, "isotope": "73Ge", "quadrupole_coupling_size_MHz": 43.2, "highest_NQR_line_MHz": 7.02}}}, "ground_state": {"method": "r²SCAN", "program": "our DFT code", "energy_above_hull_meV_per_atom": 28, "magnetic_order": "none"}, "notes_on_the_results": {"notes": ["At Pd, Ge1, Ge2 and Ge3, a coarser mesh of k-points may change the gradient by up to a quarter, or by 0.04 × 10²¹ V/m² where it is small.", "Where the asymmetry is near 1, Vzz's sign and axis say little.", "The remaining notes are on the crystal's structure and ground state.", "The crystal lies 28 meV per atom above another structure of this formula, one from Alexandria in space group Fmmm."]}, "run_times": {"this_property": ["Our DFT code, r²SCAN single point with electric field gradients, 2 runs (6 atoms): 23 s (1,728 k-points) and 32 s (3,087 k-points) on 16 vCPUs (AMD EPYC)."]}}